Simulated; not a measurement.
{"property": "adsorption energy", "adsorbate": "SiH2Cl2", "adsorbate_name": "dichlorosilane", "adsorbate_formula": "H2Cl2Si", "surface": "bare tetragonal W₂N(001), of the β-Mo₂N type", "series": ["Adsorption of the chlorosilanes on bare tetragonal W₂N(001), of the β-Mo₂N type, changing the number of Cl", "Adsorption of SiH2Cl2 on the bare (100) faces of cubic nitrides and carbides, changing the compound"], "definition": "The energy of the slab with one adsorbate, less those of the relaxed clean slab and the free adsorbate, so that a negative one means binding. It has no zero-point, thermal or spin–orbit term.", "method": "Plane-wave PAW DFT, with a dipole correction and Gaussian smearing of 0.2 eV, extrapolated to none. r²SCAN+rVV10 relaxed the slabs at a cutoff of 570 eV with a shifted 2×2 mesh, and their energies are single points with a Γ-centred 3×3 mesh. rev-vdW-DF2 and vdW-DF2 each relaxed the lowest structure and its references again, with no search of its own (so a looser form may be lower in it) and with the slab scaled to its own lattice, at 510 eV (570 for vdW-DF2). The free adsorbate is in a box, at Γ with 0.01 eV of smearing. The DFT code's cutoffs are the middle of a smooth edge, and its single points have its search for lower electronic states. The slab's runs have no spin.", "slab": "The slab was cut from the bulk crystal, with 4 atomic layers. The lowest 2 are held at the bulk's places. The best arrangements from annealing with the learned potential PET-MAD-S were at most 0.01 eV lower in DFT. Its cell has 64 W and 32 N, and one adsorbate on one side, which is 0.68 per nm².", "search": "The learned potential PET-MAD with D3 and another learned potential proposed poses from 208 starts and 48 further moves. DFT took a few steps in 15 trials, and went on to relax 9. The search was for the whole molecule, and didn't look for its reactions, whose products may lie much lower. Starts were put in contact, so a barrier may lie between the gas and a structure here.", "known_errors": "Against 5 measured energies of small molecules on RuO₂, IrO₂ and TiN, r²SCAN+rVV10 failed our check. It missed them by 0.47 eV on average (41% of their mean), mostly binding too strongly. The other methods' errors in the energies were 31% in rev-vdW-DF2, 17% in vdW-DF2 and 36% in RPBE. None of those adsorbates had Cl or Si. Against the RPA on its own structures, on Cu, Ru, Mo and TiN, r²SCAN+rVV10 bound molecules more strongly by 0.42 eV on average (44%, in 38 cases), and atoms and radicals by 0.45 eV (12%, in 17). rev-vdW-DF2 did so by 21% and 13%. In 70 random cases, two searches that were at least as thorough as this one differed by over 0.05 eV in five (by up to 1.2 eV, or about 50%), and in a sixth only one of them found a minimum with the molecule whole. So a lower structure is missed in a few per cent or more. In 25 cases, 1.3 to 2 times the area moved the energy by 0.02 eV on average (1%), and 0.19 at most. On ten metallic faces two more held layers moved CO's and O's energies by 0.06 eV on average (2%), and by 0.13 at most.", "notes": ["This ordered crystal is a model of the cubic phase, whose N atoms are disordered.", "The energies here count from a higher, metastable form."], "adsorption_energy_eV": {"r²SCAN+rVV10": -1.04, "rev-vdW-DF2": -0.89, "vdW-DF2": -0.55}, "agreement": "The 3 functionals agree on the sign. They span 0.49 eV, or 47% of r²SCAN+rVV10's value.", "lower_product_from_another_start": {"about": "So in r²SCAN+rVV10 the whole adsorbate is at best metastable. The barrier to this wasn't calculated and may be high, and other products may lie lower.", "binding": "It is split into ClSi (bonded to the surface's W), 2 × H (bonded to the surface's W) and Cl (bonded to the surface's W). Within the adsorbate 2 Si–H and 1 Si–Cl bonds opened.", "energy_from_the_same_zero_eV": {"r²SCAN+rVV10": -4.77, "rev-vdW-DF2": -4.2, "vdW-DF2": -3.39}}, "log10_of_the_desorption_rate_per_s": {"about": "Only an estimate, which takes the binding energy for the barrier. Its prefactor of 1e16 per second is assumed, and could be off by two or three powers of ten. Each 0.1 eV of error in the energy is about another, and r²SCAN+rVV10 mostly binds too strongly, so the true rate is probably higher, and may lie outside the range. A reaction may come first.", "150 °C": {"r²SCAN+rVV10": 4, "range_over_the_functionals": [4, 9]}, "300 °C": {"r²SCAN+rVV10": 7, "range_over_the_functionals": [7, 11]}}, "in_r²SCAN+rVV10": {"geometry": {"about": "A bond here is a distance within 0.4 Å of the sum of two covalent radii, or 0.3 Å with H.", "binding": "2 of its Cl are each bonded to 1 W of the surface.", "bonds_to_the_surface": {"adsorbate Cl (which had bonds to 1 Si) to surface W (which had 3 N among its neighbours)": {"ang": [2.65], "bond_index_ICOBI": [0.27]}, "adsorbate Cl (which had bonds to 1 Si) to surface W (which had 2 N among its neighbours)": {"ang": [2.68], "bond_index_ICOBI": [0.22]}}, "height_of_its_lowest_Cl_over_the_outermost_N_and_W_ang": 2.47, "its_most_changed_bonds_free_and_adsorbed_ang": {"Si–Cl": [[2.04, 2.075], [2.04, 2.071]], "Si–H": [[1.473, 1.477], [1.473, 1.475]]}, "largest_move_in_the_slab_but_for_H_ang": {"W": 0.07}, "shortest_distance_to_its_periodic_images_ang": 8.75}, "parts_of_the_energy_eV": {"straining_the_slab": 0.08, "straining_the_adsorbate": 0.04, "joining_the_two_in_those_shapes": -1.16}, "rVV10's_term_within_the_whole_eV": -0.45, "bader_charges_e": {"net_on_the_adsorbate's_atoms": -0.09, "at_its_closest_bonds_before_and_after": {"surface W (which had 3 N among its neighbours)": [1.0, 1.04], "adsorbate Cl (which had bonds to 1 Si)": [-0.78, -0.8], "surface W (which had 2 N among its neighbours)": [0.65, 0.74]}}, "dipole_of_the_free_adsorbate_debye": 1.12, "work_function_clean_and_covered_eV": [3.88, 3.27], "d_band_centre_of_the_clean_site_from_the_fermi_level_eV": {"W": -0.34}, "vibrations": {"about": "Harmonic and unscaled. The slab is fixed but for atoms bonded to the adsorbate (unless 6.5 or more times as heavy as their partner), so some modes are partly the slab's. The zero-point change is with all of it fixed. The adsorbed list has only modes with over 12% of their kinetic energy on the adsorbate. Modes against the surface are rough, and those under 100 cm⁻¹ aren't listed.", "free_per_cm": [2277, 2264, 956, 874, 713, 596, 584, 522, 186], "adsorbed_per_cm": [2256, 2213, 846, 793, 658, 534, 519, 468, 191, 188, 158, 151, 148, 134, 120, 109], "change_of_zero_point_energy_on_adsorption_eV": 0.01}, "structure": {"about": "In Å, from the slab's nearest atom, with z along the outward normal.", "cell_ang": [[12.103, 0.0, 0.0], [0.0, 12.103, 0.0], [0.0, 0.0, 27.0]], "adsorbate": ["Si -1.59 0.93 3.28", "H -1.61 2.30 2.72", "H -1.63 0.82 4.75", "Cl 0.12 -0.04 2.65", "Cl -3.23 -0.12 2.57"], "nearest_atoms_of_the_slab": ["W 0.00 0.00 0.00", "W -3.05 -0.02 -0.10", "N -4.58 1.51 0.21", "W -3.04 3.04 -0.03", "N 1.52 1.53 0.20", "N -1.54 -1.56 0.18", "N -1.53 4.53 0.25", "W -0.01 3.03 -0.14", "W -6.11 -0.02 -0.04", "W -3.08 -3.10 -0.03"]}}, "as_the_other_functionals_relaxed_it": {"rev-vdW-DF2": {"lattice_longer_by_percent": 0.4, "bond_from_its_Cl_to_W_ang": 2.64}, "vdW-DF2": {"lattice_longer_by_percent": 2.9, "binding": "1 of its Cl is bonded to 1 W of the surface.", "bond_from_its_Cl_to_W_ang": 2.78, "note": "Relaxed again without the adsorbate, its slab ended 0.08 eV below its first form in this functional, and its energies count from that lower one."}}, "orbital_levels_from_the_vacuum_eV": {"about": "An empty level within 1.2 eV of the vacuum is left out.", "r²SCAN+rVV10": {"free_adsorbate": {"highest_filled": -8.08}}}, "runs_below": "They are those on the slab with its adsorbate, and any that ran out of memory. The references' had like inputs, and are left out with their warnings. The first steps were stopped after six on purpose, which the DFT code can call a failure.", "run_times": ["relaxations with a learned potential, and not DFT (101 atoms): 22 s on one shared H100.", "search for poses with the learned potential PET-MAD-S 1.6.0 and D3 (101 atoms): 996 s on 16 vCPUs (AMD EPYC).", "r²SCAN+rVV10 first steps from several poses in the DFT code, 5 runs (101 atoms): 295 to 2,450 s each on 8 vCPUs (AMD EPYC, Intel Xeon).", "r²SCAN+rVV10 relaxation, 6 runs (101 atoms): 218 to 3,290 s each on 8 vCPUs (AMD EPYC, Intel Xeon).", "r²SCAN+rVV10 forces at displaced structures, for vibrations, in the DFT code (101 atoms): 7,891 s on 8 vCPUs (Intel Xeon).", "r²SCAN+rVV10 single point, 2 runs (101 atoms): 697 to 1,073 s each on 16 vCPUs (Intel Xeon).", "rev-vdW-DF2 relaxation, 2 runs (101 atoms): 206 to 368 s each on 8 vCPUs (AMD EPYC, Intel Xeon).", "rev-vdW-DF2 single point, 2 runs (101 atoms): 90 to 104 s each on 16 vCPUs (AMD EPYC, Intel Xeon).", "vdW-DF2 relaxation, 2 runs (101 atoms): 583 to 651 s each on 8 vCPUs (AMD EPYC, Intel Xeon).", "vdW-DF2 single point, 2 runs (101 atoms): 127 to 135 s each on 16 vCPUs (Intel Xeon)."]}